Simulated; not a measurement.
{"material": "amorphous Nb₂O₅", "defect": "interstitial F", "method": "These results are calculated by density functional theory, in the hybrid HSE06 unless a key names another functional. The film is modelled by 6 periodic cells, with no surface, which were chosen from 8 for a low energy and a wide gap. First the learned potential PET-MAD-S 1.6 quenched them from the melt at about 60 K/ps, with springs to keep hot anions from pairing. r²SCAN then aged each by keeping whichever of over 100 local disturbances lowered it, and r²SCAN+rVV10 relaxed it to zero stress. Plain r²SCAN then relaxed its atoms once more. Each site is a random hollow of a cell. The film only relaxes about the defect, and isn't melted or annealed with it, so an impurity that was there during growth may be bonded otherwise. The search can move the defect by a bond or more, and to another place at each charge. Our plane-wave PAW DFT code relaxed each charge at fixed volume and spin, first in r²SCAN (500 eV) from distorted starts and from the neighbouring charges' structures, and then in HSE06 (450 eV) from the best of those, at Γ. Spin–orbit coupling and zero-point motion are left out. Charged cells have Kumagai and Oba's correction, and vertical levels that of Gake et al., both in our own code, with the film's dielectric constants from perturbation theory in r²SCAN, at Γ in one to three of its cells.", "known_error": "In our tests, mostly on vacancies, H and main-group guests in oxides and nitrides, a site's thermodynamic level in HSE06 moved by 0.05 eV in VASP at the same structures (root mean square), by 0.2 in a cell four times as large, and by 0.2 with 60% more starts, which moved a mean of six sites by 0.1. Most hardly moved, and a few by 1 eV or more. Those starts moved HSE06's vertical levels by 0.4 eV, and formation energies in both HSE06 and r²SCAN by 0.2, apart from two sites in Si₃N₄. Where we compared them, HSE06's gaps of such cells lay from about 1.5 eV under measured ones (SiO₂ and AlN) to about 1 over (Nb₂O₅), so whether a level near an edge is in a real film's gap isn't settled.", "check_against_measurements": "In HSE06, eleven vertical levels in amorphous oxides were 0.9 eV from measured absorption, photoemission and detrapping energies (root mean square), which misses our bar of 0.6, though an absorption also has the attraction that these leave out. The error in a change was 1.2 eV, against 2.1 for predicting none. HSE06's thermodynamic levels in two silicate glasses failed against redox potentials in melts: under 80% of pairs were in order, and changes were worse than predicting none. A melt compensates each charge and these cells don't, and the errors follow the defect's charge, by about 1 eV for each unit.", "warnings": ["Some of these results are doubtful; see the notes after them."], "definitions": "A level is the Fermi level at which two relaxed charges are equal in energy, whatever barrier lies between them. A vertical level keeps the atoms of its first charge, and has no attraction between electron and hole. Each method's edges are its own highest filled and lowest empty levels of the same cell with nothing added. They can be tail states, and they and the film's own traps can lie on the miscoordinated atoms that a fast quench leaves. U is the level at which a charge gains an electron less that at which it loses one. It is given only at sites where every carrier is on or beside the defect, so its mean needn't be the difference of the mean levels. A carrier counts as spread if under about half of it lies in a sphere of 15 atoms' volume. So small a cell can't hold a shallow, hydrogen-like state. A state with no unpaired electron is spin-restricted. Each method has its own state of each charge, which is the lowest that it found, except that one with a spread carrier has to be 0.7 eV lower to count, and one with a carrier trapped elsewhere 0.5 eV. Charges that weren't tried can be lower, as the film itself can trap further carriers. A bond is any contact within 0.45 Å of the covalent radii's sum that no third atom bridges at over 80°. Formation energies have the Fermi level at the method's own valence edge, and exchange atoms with F₂ molecules. They leave out what the glass itself gained, where undoing the defect shows a gain. An atom's spin or share is that in its Voronoi cell.", "charges_tried": ["0", "−1"], "site": "4 of 6", "place_angstrom": [1.72, 6.21, 7.57], "the_host_cells_atoms_by_number_of_bonds_in_r2scan": {"Nb": {"5": 10, "6": 20}, "O": {"2": 56, "3": 18, "4": 1}}, "structure_before_relaxing_made_from_the_r2scan_host": {"lattice_angstrom": [[11.146, -0.055, -0.08], [-0.055, 11.798, -0.099], [-0.082, -0.099, 11.873]], "positions_angstrom": {"Nb1": [10.47, 2.58, 9.52], "Nb2": [3.68, 3.13, -0.03], "Nb3": [6.65, 0.6, 6.44], "Nb4": [0.26, 9.41, 7.47], "Nb5": [9.34, 5.57, 2.59], "Nb6": [10.39, 7.79, 9.98], "Nb7": [5.37, 7.51, 9.48], "Nb8": [9.34, 8.76, 0.7], "Nb9": [3.93, 10.33, 2.14], "Nb10": [6.55, 10.57, 11.23], "Nb11": [3.1, 10.38, 9.17], "Nb12": [10.72, 11.57, 2.55], "Nb13": [5.12, 1.11, 9.78], "Nb14": [1.64, 2.27, 4.47], "Nb15": [2.14, 8.48, 4.59], "Nb16": [8.11, 5.39, 8.42], "Nb17": [1.86, 1.75, 8.07], "Nb18": [5.87, 4.78, 1.79], "Nb19": [5.63, 8.73, 5.91], "Nb20": [1.47, 5.82, 3.43], "Nb21": [4.78, 4.15, 8.22], "Nb22": [3.64, 6.84, 0.79], "Nb23": [1.7, 0.52, 11.79], "Nb24": [6.46, 5.13, 5.18], "Nb25": [0.69, 5.01, 11.75], "Nb26": [6.64, 7.96, 3.22], "Nb27": [9.17, 11.28, 8.78], "Nb28": [8.69, 2.43, 3.81], "Nb29": [9.97, 0.53, 5.99], "Nb30": [5.19, 1.92, 3.35], "O31": [2.79, 11.34, 1.15], "O32": [0.78, 3.27, 8.57], "O33": [10.88, 1.05, 7.68], "O34": [3.73, 1.15, 11.25], "O35": [7.71, 8.61, 1.93], "O36": [5.5, 10.5, 0.78], "O37": [5.22, 9.15, 3.36], "O38": [7.05, 2.05, 2.93], "O39": [9.3, 6.78, 8.54], "O40": [10.98, 8.51, 11.62], "O41": [3.54, 8.6, 1.35], "O42": [7.61, 10.67, 9.28], "O43": [3.34, 0.56, 8.66], "O44": [4.88, 2.85, 1.57], "O45": [8.71, 8.02, 10.79], "O46": [10.67, 11.26, 4.52], "O47": [3.74, 8.68, 8.97], "O48": [4.46, 7.05, 11.06], "O49": [5.46, 6.65, 2.04], "O50": [0.68, 8.82, 5.71], "O51": [0.25, 0.19, 0.81], "O52": [9.5, 3.63, 2.65], "O53": [5.95, 8.1, 7.56], "O54": [1.2, 4.05, 4.24], "O55": [2.27, 4.12, 11.06], "O56": [5.87, 1.33, 8.02], "O57": [7.53, 4.72, 1.22], "O58": [9.52, 0.96, 10.0], "O59": [4.6, 4.92, 0.31], "O60": [10.79, 3.33, 11.17], "O61": [5.64, 4.2, 3.63], "O62": [5.65, 6.83, 4.95], "O63": [2.4, 6.55, 4.9], "O64": [10.42, 2.09, 4.99], "O65": [6.57, 4.01, 8.55], "O66": [7.74, 6.12, 3.52], "O67": [3.76, 8.74, 5.72], "O68": [7.66, 5.62, 6.64], "O69": [9.22, 3.83, 8.86], "O70": [1.75, 1.43, 6.16], "O71": [8.4, 0.6, 7.42], "O72": [2.17, 2.29, 0.83], "O73": [9.35, 0.8, 2.59], "O74": [4.86, 10.95, 9.82], "O75": [3.19, 3.01, 7.8], "O76": [5.92, 10.69, 6.22], "O77": [4.64, 3.03, 10.05], "O78": [1.69, 10.52, 7.75], "O79": [6.51, 0.75, 10.94], "O80": [1.98, 6.66, 0.03], "O81": [2.07, 10.57, 10.63], "O82": [9.48, 6.91, 1.29], "O83": [2.92, 5.59, 2.27], "O84": [1.12, 1.07, 3.18], "O85": [2.67, 10.02, 3.59], "O86": [4.35, 5.82, 8.65], "O87": [4.84, 0.18, 3.02], "O88": [6.87, 6.36, 9.53], "O89": [1.31, 7.75, 3.05], "O90": [8.31, 10.37, 0.1], "O91": [0.3, 5.17, 1.65], "O92": [8.21, 0.77, 5.09], "O93": [1.15, 1.26, 10.05], "O94": [5.22, 4.37, 6.32], "O95": [7.29, 8.69, 4.86], "O96": [10.28, 9.82, 2.03], "O97": [6.2, 8.87, 10.42], "O98": [3.42, 2.43, 4.03], "O99": [10.58, 6.01, 3.82], "O100": [10.81, 5.98, 10.52], "O101": [10.35, 9.77, 9.21], "O102": [9.87, 10.46, 6.92], "O103": [5.71, 1.64, 5.25], "O104": [7.9, 3.68, 4.92], "O105": [0.57, 7.92, 8.5], "F106": [1.72, 6.21, 7.57]}}, "gap_in_hse06_ev": 4.3, "gap_in_r2scan_ev": 3.21, "levels": [{"charges": "0/−1", "above_valence_edge_in_hse06_ev": 1.05, "below_conduction_edge_in_hse06_ev": 3.25, "above_valence_edge_in_r2scan_ev": 0.37, "notes_on_hse06": ["Here the spin changes on the atoms beside the F, and hardly on the F itself."]}], "vertical_levels": [{"from_charge": "0", "to_charge": "−1", "above_valence_edge_in_hse06_ev": 2.83, "below_conduction_edge_in_hse06_ev": 1.47}], "states_in_hse06": [{"charge": "0", "unpaired_electrons": 1, "carriers": "on or beside the defect", "lowest_of_the_charges_tried_at_fermi_levels": "below 1.05 eV", "formation_energy_in_hse06_ev": -1.09, "formation_energy_in_r2scan_ev": -1.3, "bonds_of_the_added_F": "Nb at 1.87 Å", "atoms_with_most_spin": [{"atom": "O39", "spin": 0.82, "from_the_added_atom_angstrom": 2.7, "bonds": "Nb at 2.02, Nb at 2.14 Å"}, {"atom": "O88", "spin": 0.17, "from_the_added_atom_angstrom": 4.6, "bonds": "Nb at 1.87, Nb at 2.00 Å"}], "unpaired_electrons_tried_in_either_method": [1], "starts": {"HSE06": 1, "r²SCAN": 21}, "largest_force_ev_per_angstrom": 0.034, "relaxed_positions_of_atoms_that_moved_over_0.15_angstrom": {"Nb4": [-0.03, 9.12, 7.37], "Nb11": [2.94, 10.33, 9.06], "Nb16": [7.94, 5.18, 8.45], "O39": [9.07, 6.82, 8.74], "O43": [3.17, 0.52, 8.59], "O50": [0.91, 8.99, 5.67], "O74": [4.8, 10.93, 9.66], "O78": [1.55, 10.22, 7.81], "O82": [9.54, 7.0, 1.42], "O101": [10.21, 9.68, 9.16], "O102": [9.92, 10.61, 6.95], "O105": [0.39, 7.78, 8.56], "F106": [-1.32, 8.06, 6.52]}}, {"charge": "−1", "unpaired_electrons": 0, "lowest_of_the_charges_tried_at_fermi_levels": "above 1.05 eV", "formation_energy_in_hse06_ev": -0.04, "formation_energy_in_r2scan_ev": -0.94, "correction_included_in_hse06_ev": 0.0, "bonds_of_the_added_F": "Nb at 1.87 Å", "unpaired_electrons_tried_in_either_method": [0], "starts": {"HSE06": 1, "r²SCAN": 11}, "largest_force_ev_per_angstrom": 0.033, "relaxed_positions_of_atoms_that_moved_over_0.15_angstrom": {"Nb4": [0.03, 9.17, 7.39], "Nb5": [9.44, 5.65, 2.67], "Nb11": [2.95, 10.34, 9.07], "Nb15": [2.28, 8.55, 4.57], "O33": [10.9, 1.21, 7.68], "O39": [9.29, 6.59, 8.74], "O50": [0.94, 9.03, 5.67], "O78": [1.56, 10.33, 7.8], "O101": [10.15, 9.64, 9.13], "O102": [9.96, 10.65, 6.95], "F106": [-1.26, 8.08, 6.58]}}], "notes_on_the_results": {"warnings": ["A later check found that this learned potential's quench tends to leave Nb₂O₅ too open. We haven't tested how that affects the defects."]}}